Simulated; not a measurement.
{"formula": "MnFe3Al4", "space_group": "P4/mmm", "property": "Raman spectrum", "method": {"name": "harmonic modes at Γ, from force constants by displacements in r²SCAN", "program": "The DFT code, with our own scripts for the modes and their symmetries", "known_error": "In our tests on 8 metals, half of 23 measured Raman lines were met within 2.1%, but three were 13 to 15% off."}, "notes": ["The lines' areas aren't calculated.", "Scattering by magnons is left out.", "The k-points can move a metal's low modes far: in our tests a denser mesh raised one by half in one metal, and made a large imaginary one real in another.", "The remaining notes are on the crystal's structure and ground state.", "r²SCAN puts the magnetic metals Cr, Fe and Co too low in energy beside many of their compounds, so one that has been made can seem unstable, most of all where that element is among its competing phases.", "r²SCAN can give a metal moments that are too large, or that the real one lacks, and can choose the wrong order."], "caution": "Some of these results are doubtful; see the notes after them.", "values": {"lines_allowed_by_symmetry": 6, "strongest_line_cm-1": null, "strongest_line_percent_of_area": null, "strongest_line_efficiency_1e-9_per_cm_per_sr": null, "total_efficiency_1e-9_per_cm_per_sr": null, "lines": [{"frequency_cm-1": 97, "symmetry": "Eg", "kinetic_energy_and_motion": "Fe 74%, Al 26%"}, {"frequency_cm-1": 135, "symmetry": "A1g", "kinetic_energy_and_motion": "Fe 68%, Al 32%"}, {"frequency_cm-1": 213, "symmetry": "Eg", "kinetic_energy_and_motion": "Al 98%"}, {"frequency_cm-1": 240, "symmetry": "Eg", "kinetic_energy_and_motion": "Al 76%, Fe 24%"}, {"frequency_cm-1": 272, "symmetry": "A1g", "kinetic_energy_and_motion": "Al 99%"}, {"frequency_cm-1": 325, "symmetry": "A1g", "kinetic_energy_and_motion": "Al 69%, Fe 31%"}], "optical_modes_by_where_symmetry_allows_them": {"Raman": "3A1g + 3Eg", "infrared": "4A2u + 4Eu"}}, "structure": {"cell": {"a": 2.65, "c": 14.861}, "sites": [["Mn", "1a", 0, 0, 0], ["Fe", "1b", 0, 0, 0.5], ["Fe", "2g", 0, 0, 0.2514], ["Al", "2h", 0.5, 0.5, 0.1265], ["Al", "2h", 0.5, 0.5, 0.3753]], "relaxed_in": "r²SCAN", "starting_structure": "a calculated one from the Alexandria database"}, "ground_state": {"method": "r²SCAN", "program": "dft", "energy_above_hull_meV_per_atom": 13, "magnetic_order": "ferrimagnetic"}, "notes_on_the_results": {"notes": ["In r²SCAN the crystal has no gap, so any laser would be in resonance.", "A separate calculation of its harmonic spectrum, by frozen waves, found no imaginary mode at its own wavevectors.", "The remaining notes are on the crystal's structure and ground state.", "The crystal's relaxation moved far from the starting structure."]}, "run_times": {"this_property": ["r²SCAN finite-difference Γ-point phonons with their ground state (8 atoms, 900 k-points, spin-polarised): 3.7 min on 16 vCPUs (AMD EPYC)."]}}